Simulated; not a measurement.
{"formula": "Sr2InTaO6", "space_group": "C2/m", "property": "electric field gradients and quadrupole couplings", "method": {"name": "r²SCAN", "program": "dft", "known_error": "In our tests on 74 crystals, 83 quadrupole couplings of various elements lay typically 10% from the measured ones, and within 25% four times in five, though small ones can be far off."}, "notes": ["The gradients are for atoms at rest. Vzz is the tensor's principal value of largest size. A coupling is the size of eQVzz/h, for the isotope's tabulated quadrupole moment Q (Stone, IAEA, INDC(NDS)-0833, 2021). A site's number counts its element's sites in the structure's order.", "Spin–orbit coupling is left out, which can move the gradients at and beside In and Ta. In our tests it moved some heavy elements' by next to nothing, and Bi's in Bi₂Se₃ by over half.", "The remaining notes are on the crystal's structure and ground state.", "In a wide-gap oxide of Ti, V, Nb, Ta, Mo or W, the gap in r²SCAN is typically 0 to 15% below the measured edge of absorption, by our tests."], "caution": "Some of these results are doubtful; see the notes after them.", "values": {"sites": {"Sr": {"Vzz_1e21_V_per_m2": -4.38, "asymmetry": 0.5, "isotope": "87Sr", "quadrupole_coupling_size_MHz": 32.3, "highest_NQR_line_MHz": 5.28}, "In": {"Vzz_1e21_V_per_m2": -1.27, "asymmetry": 0.49, "Vzz_axis": "at 45° to its shortest bond (to O)", "isotope": "115In", "quadrupole_coupling_size_MHz": 23.8, "highest_NQR_line_MHz": 3.89}, "Ta": {"Vzz_1e21_V_per_m2": 3.06, "asymmetry": 0.82, "isotope": "181Ta", "quadrupole_coupling_size_MHz": 234, "highest_NQR_line_MHz": 46.6}, "O1": {"Vzz_1e21_V_per_m2": 3.45, "asymmetry": 0.46, "isotope": "17O", "quadrupole_coupling_size_MHz": 2.14, "highest_NQR_line_MHz": 0.617}, "O2": {"Vzz_1e21_V_per_m2": 3.35, "asymmetry": 0.14, "isotope": "17O", "quadrupole_coupling_size_MHz": 2.08, "highest_NQR_line_MHz": 0.62}}}, "structure": {"cell": {"a": 9.922, "b": 5.746, "c": 5.784, "beta": 125.37}, "sites": [["Sr", "4i", 0.2495, 0, 0.7411], ["In", "2a", 0, 0, 0], ["Ta", "2d", 0, 0.5, 0.5], ["O", "4i", 0.261, 0, 0.1849], ["O", "8j", 0.0415, 0.2585, 0.3029]], "relaxed_in": "r²SCAN", "starting_structure": "a calculated one from the Materials Project"}, "ground_state": {"method": "r²SCAN", "program": "dft", "energy_above_hull_meV_per_atom": 0, "magnetic_order": "none"}, "notes_on_the_results": {"notes": ["By Löwdin's projections, In's p orbital along the axis of Vzz holds 0.42 electrons, and the two across it 0.42 each on average. These counts move charge from anions to cations, so they compare only between sites with like neighbours, and to about 0.03 electron. So small an imbalance says little about the gradient.", "Where the asymmetry is near 1, Vzz's sign and axis say little."]}, "run_times": {"this_property": ["r²SCAN single point with electric field gradients (10 atoms, 300 k-points): 13 s on 4 vCPUs (AMD EPYC).", "r²SCAN single point (10 atoms, 300 k-points): 12 s on 4 vCPUs (AMD EPYC).", "Together these used 1.7 vCPU-minutes."]}}